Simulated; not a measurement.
{"formula": "Mn17Fe12", "space_group": "I-43m", "property": "Bader charges", "method": {"name": "r²SCAN, with Bader's analysis of the density", "program": "our DFT code", "known_error": "In our tests on over 100 crystals, our DFT code's and VASP's mean charges of an element differed by 0.01 e in the median, and by about 0.3 e at most, in perchlorates, where our DFT code's match a calculation with all the electrons."}, "notes": ["Sites are numbered by element in the order of the structure's list, and are given only where an element's atoms differ by 0.05 e or more.", "A Bader charge is not an oxidation state: in a salt it's usually smaller, and in an alloy it also counts how the atoms share the space.", "Our own script averages the atoms' charges, and gives any maximum of the density on a bond between two like atoms of a non-metal or metalloid to those atoms.", "Electrons between the atoms, as in an electride, count as an atom's unless the density has a maximum there.", "The remaining notes are on the crystal's structure and ground state.", "r²SCAN puts the magnetic metals Cr, Fe and Co too low in energy beside many of their compounds, so one that has been made can seem unstable, most of all where that element is among its competing phases.", "r²SCAN can give a metal moments that are too large, or that the real one lacks, and can choose the wrong order.", "r²SCAN's large moments on Mn made several metals' volumes over 5% too large in our tests."], "values": {"mean_charges_e": {"Mn": 0.24, "Fe": -0.35}, "charges_of_unlike_sites_e": {"Mn1": 0.58, "Mn2": 0.37, "Mn3": 0.17}, "mean_basin_volumes_Å3": {"Mn": 12.8, "Fe": 13.5}}, "structure": {"cell": {"a": 9.133}, "sites": [["Mn", "2a", 0, 0, 0], ["Mn", "8c", 0.1786, 0.1786, 0.1786], ["Mn", "24g", 0.1416, 0.1416, 0.4571], ["Fe", "24g", 0.0914, 0.0914, 0.7238]], "relaxed_in": "r²SCAN", "starting_structure": "a calculated one from the Alexandria database"}, "ground_state": {"method": "r²SCAN", "program": "our DFT code", "energy_above_hull_meV_per_atom": 112, "magnetic_order": "ferrimagnetic"}, "run_times": {"this_property": ["Our DFT code, r²SCAN single point with Bader charges (29 atoms, 256 k-points, spin-polarised): 79 s on 16 vCPUs (AMD EPYC)."]}}